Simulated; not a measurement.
{"formula": "HfO2", "space_group": "Pca2_1", "property": "a dopant's or impurity's charge states, levels and formation energy", "of": {"defect": "Gd on Hf's site"}, "series": ["Guests on Hf's site in HfO2 (Pca2_1)", "Gd on Hf's site in different crystals"], "results": {"r²SCAN": {"method": {"name": "r²SCAN supercell at one k-point, searched from several starting structures in PBEsol, corrected for its size, and set against HSE06's band edges, with the energies of the states that are stable or nearly so from a larger supercell of 192 atoms, with the 4f electrons of Gd held in the core, as many as Gd³⁺ has", "program": "VASP 6.6.1 for the supercells and the alignment of the band edges, and our DFT code for the host's permittivities, gap in HSE06 and competing phases, with our own scripts for the search, the relaxations and the size correction", "known_error": "As it's run here, 23 levels of single acceptors were 0.20 eV from measured ones on average, or 48% of their mean depth, and mostly too deep. It gave no value for 1 more, which may be the harder ones. The tests of the method as it's run here weren't blind: the calculation, and our rules for which values count, were refined after results on those cases had been seen, though nothing was fitted to them. With earlier builds and no larger supercell, a blind test missed our pass mark on 15 acceptors, whose depths were 0.20 eV from measured ones on average (75% of the mean depth), and mostly too large. Any level at which the 4f shell of Gd gains or loses an electron is missing, and so is any charge that needs one. Localised holes have come out as much as 0.8 eV too deep, which for Zn in Ga₂O₃ was 108% of the measured depth. Formation energies were checked only for 8 interstitial 3d metals in Si, and were 0.43 eV (16%) from measured ones on average, and mostly too low.", "formation_energies": "They are VASP's, all raised by 0.20 eV, which is our DFT code's difference from it on single points at a charge of −1, each with its own elements. That is because VASP's PAW files here are lighter."}, "values": {"host_band_gap_in_HSE06_eV": 6.08, "stable_charges": [1, 0, -1], "transition_levels": [{"charges": "+1/0", "above_valence_band_eV": null, "below_conduction_band_eV": null}, {"charges": "0/-1", "rests_on": "the carrier's orbital in the distorted cell without it, which avoids self-interaction", "above_valence_band_eV": 0.8, "below_conduction_band_eV": 5.29, "kind": "hole localised at the defect"}], "formation_energy_with_fermi_level_at_valence_band_top_eV": {"+1": 1.93, "0": 2.21, "-1": 3.0}, "formation_energy_with_fermi_level_in_mid_gap_eV": -0.04, "growth_for_these_energies": {"favours_the_defect": "most", "chemical_potentials_from_elements_at_0_K_eV": {"Gd": -8.17, "Hf": -9.15}, "in_equilibrium_with": ["O₂ gas at 1000 K and 1 bar", "solid Gd₂Hf₄O₁₁ (structure from our own calculations)"]}, "unpaired_electrons_outside_4f_shells": {"+1": 0, "0": 1, "-1": 0}, "capture_of_a_carrier": {"charge_before": 0, "captures": "electron", "zero_phonon_line_eV": 5.29, "relaxation_energy_eV": 1.19, "mean_phonon_energy_meV": 52, "huang_rhys_factor": 22.8, "classical_barrier_to_nonradiative_capture_eV": 3.53, "emission_peak_if_radiative_eV": 4.1, "emission_width_at_300_K_eV": 0.67}, "further_charges_may_be_stable": true}, "bader_charges": {"method": "Bader's partition of r²SCAN's density in our DFT code, on VASP's structures and spins, in units of e. They are usually much smaller than formal charges.", "by_the_cell's_charge": {"+1": {"guest": 2.19, "atom_that_it_replaces": 2.74, "nearest_neighbours": [{"element": "O", "count": 7, "mean_charge": -1.19, "in_the_perfect_crystal": -1.37}]}, "−1": {"guest": 2.2, "atom_that_it_replaces": 2.74, "nearest_neighbours": [{"element": "O", "count": 7, "mean_charge": -1.37, "in_the_perfect_crystal": -1.37}]}}}, "second_code": {"method": "Our DFT code repeated the stable states in r²SCAN as single points on VASP's structures and spins, with its own PAW files and its own energies of the elements. It then searched each for a lower electronic state, with the spin free and the atoms held. The structures, the band edges, any change in a larger supercell and any hydrogen-like estimate are taken from the first calculation, so those aren't checked. For a localised carrier only the closed shell at its structure was repeated, since its energy is taken from that.", "levels_above_valence_band": {"(0/−1)": {"VASP_eV": 0.8, "dft_eV": 0.79, "difference_as_percent_of_the_gap": -0.2}}, "formation_energy_from_the_elements_in_mid_gap": {"VASP_eV": 0.73, "dft_eV": 0.94, "difference_as_percent": 28.1}, "search_by_charge": {"+1": "It found no state more than 0.05 eV lower.", "−1": "It found no state more than 0.05 eV lower."}}}, "HSE06": {"method": {"name": "HSE06 supercell at one k-point, with the atoms relaxed from where r²SCAN left them after a search in PBEsol, and corrected for its size, with r²SCAN's changes of energy in a larger supercell of 192 atoms, with the 4f electrons of Gd held in the core, as many as Gd³⁺ has", "program": "Our DFT code, after the semilocal runs in VASP 6.6.1, with our own scripts for the search, the relaxations and the size correction", "known_error": "As it's run here, 22 levels of single acceptors were 0.12 eV from measured ones on average, or 29% of their mean depth. It gave no value for 2 more, which may be the harder ones. The tests of the method as it's run here weren't blind: the calculation, and our rules for which values count, were refined after results on those cases had been seen, though nothing was fitted to them. Any level at which the 4f shell of Gd gains or loses an electron is missing, and so is any charge that needs one. It usually binds a localised hole less deeply than the study in r²SCAN does."}, "values": {"host_band_gap_eV": 6.09, "stable_charges": [1, -1], "transition_levels": [{"charges": "+1/-1", "above_valence_band_eV": 0.69, "below_conduction_band_eV": 5.4}], "further_charges_may_be_stable": true}}, "DD-RSH-CAM": {"method": {"name": "DD-RSH-CAM supercell at one k-point, with the atoms relaxed from where r²SCAN left them after a search in PBEsol, and corrected for its size, with r²SCAN's changes of energy in a larger supercell of 192 atoms, with the 4f electrons of Gd held in the core, as many as Gd³⁺ has", "program": "Our DFT code, after the semilocal runs in VASP 6.6.1, with our own scripts for the search, the relaxations and the size correction", "known_error": "As it's run here, 20 levels of single acceptors were 0.53 eV from measured ones on average, or 122% of their mean depth, and mostly too deep. We count that as a miss. It gave no value for 4 more, which may be the harder ones. The tests of the method as it's run here weren't blind: the calculation, and our rules for which values count, were refined after results on those cases had been seen, though nothing was fitted to them. Any level at which the 4f shell of Gd gains or loses an electron is missing, and so is any charge that needs one. Localised holes have come out over 1 eV too deep, which for Li in MgO is over 150% of the measured depth."}, "values": {"host_band_gap_eV": 7.12, "stable_charges": [1, -1], "further_charges_may_be_stable": true, "transition_levels": [{"charges": "+1/-1", "above_valence_band_eV": 1.39, "below_conduction_band_eV": 5.73}]}}}, "formation_energy_from_the_elements_in_mid_gap": {"about": "The guest comes from its element at 0 K, and any atom that it replaces returns to its own, so no compound limits their chemical potentials. The Fermi level is in the middle of HSE06's gap, and each method has its own lowest charge there. The elements have r²SCAN's structures and magnetic orders in each method, but for weak moments and moves worth under 0.05 eV, and any change that r²SCAN found in a larger supercell is added in each. Unless it's noted otherwise, the r²SCAN and rev-vdW-DF2 values are VASP's, shifted by our DFT code's difference from it on single points in r²SCAN. The HSE06 value comes from the same code and supercells as its levels, with no dispersion forces. The rev-vdW-DF2 value comes from single points in VASP on r²SCAN's structures and spins, at each charge within 0.5 eV of the lowest in r²SCAN. HSE06's and rev-vdW-DF2's formation energies haven't been checked against measurements. HSE06's value rests on elemental Hf, and a hybrid is poorly suited to a metal with partly filled d bands. The shift of VASP's values is 0.20 eV upwards. The 4f electrons of Gd are held in the core, in the metal too, which may move all these values alike by some tenths of an eV.", "r²SCAN": {"program": "VASP, shifted towards our DFT code", "charge": -1, "energy_eV": 0.94}, "HSE06": {"program": "our DFT code", "charge": -1, "energy_eV": 1.03, "by_charge_with_fermi_level_at_valence_band_top_eV": {"+1": 2.69, "−1": 4.08}}, "rev-vdW-DF2": {"program": "VASP, shifted towards our DFT code", "charge": -1, "energy_eV": 0.9}, "agreement": {"on_the_sign": "they agree", "spread_eV": 0.13, "spread_as_percent_of_the_mean_size": 14}}, "explaining_quantities": {"about": "These are for the first supercell, and the charges that came out stable, except those whose energy is only an estimate. Each functional relaxes from the last one's structure, and stops once it's predicted to gain under 8 meV more (16 in r²SCAN, after its first step), so distances may be a few hundredths of an Å off its own minimum, or still the last one's. One k-point can split bonds that should be equal, by as much as 6% for a soft centre in a narrow gap, and so a splitting of that size doesn't show a real distortion. A guest's move off its site may be false too. Orbitals are Kohn–Sham ones at the supercell's one k-point, which misses the band edges, and count from that functional's own valence-band top with no correction for the cell's charge, so they aren't transition levels. The nearest atoms needn't all be bonded.", "host_band_edges_on_r²SCAN's_structure_with_the_mean_potentials_aligned": {"r²SCAN": {"valence_band_top_eV": 0.0, "conduction_band_bottom_eV": 4.9}, "HSE06": {"valence_band_top_eV": -0.73, "conduction_band_bottom_eV": 5.36}}, "host_static_permittivity_in_r²SCAN_principal_values": [19.2, 22.0, 23.7], "r²SCAN": {"moments_and_shares": "within VASP's atomic spheres", "nearest_atoms_of_the_replaced_atom_Å": {"O": [2.03, 2.11, 2.14, 2.23, 2.26]}, "by_charge": {"+1": {"nearest_atoms_Å": {"O": [2.16, 2.24, 2.3, 2.31, 2.32, 2.39]}, "guest_off_its_site_Å": 0.25, "largest_move_of_a_host_atom_Å": 0.95, "the_cell's_moment_μB": 0, "highest_filled_orbital": {"eV": -0.05, "percent_on_the_guest": 0}, "lowest_empty_orbital": {"eV": 3.48, "percent_on_the_guest": 1}}, "0": {"nearest_atoms_Å": {"O": [2.17, 2.24, 2.29, 2.29, 2.33, 2.37, 2.38]}, "guest_off_its_site_Å": 0.07, "largest_move_of_a_host_atom_Å": 0.26, "percent_of_the_trapped_carrier_on_the_guest": 2}, "-1": {"no_atom_moved_in_this_functional": true, "nearest_atoms_Å": {"O": [2.16, 2.23, 2.29, 2.29, 2.31, 2.36, 2.37]}, "guest_off_its_site_Å": 0.06, "largest_move_of_a_host_atom_Å": 0.19, "the_cell's_moment_μB": 0, "highest_filled_orbital": {"eV": -0.06, "percent_on_the_guest": 1}, "lowest_empty_orbital": {"eV": 5.01, "percent_on_the_guest": 1}}}}, "HSE06": {"moments_and_shares": "Hirshfeld's and Voronoi's, in our DFT code", "nearest_atoms_of_the_replaced_atom_Å": {"O": [2.03, 2.11, 2.14, 2.23, 2.25]}, "by_charge": {"+1": {"nearest_atoms_Å": {"O": [2.15, 2.24, 2.31, 2.31, 2.32, 2.38]}, "guest_off_its_site_Å": 0.25, "largest_move_of_a_host_atom_Å": 0.98, "the_cell's_moment_μB": 0, "highest_filled_orbital": {"eV": -0.06, "percent_on_the_guest": 0}, "lowest_empty_orbital": {"eV": 5.43, "percent_on_the_guest": 1}}, "-1": {"nearest_atoms_Å": {"O": [2.17, 2.25, 2.3, 2.3, 2.32, 2.36, 2.37]}, "guest_off_its_site_Å": 0.07, "largest_move_of_a_host_atom_Å": 0.19, "the_cell's_moment_μB": 0, "highest_filled_orbital": {"eV": -0.06, "percent_on_the_guest": 0}, "lowest_empty_orbital": {"eV": 6.19, "percent_on_the_guest": 0}}}}, "DD-RSH-CAM": {"moments_and_shares": "Hirshfeld's and Voronoi's, in our DFT code", "nearest_atoms_of_the_replaced_atom_Å": {"O": [2.03, 2.11, 2.12, 2.14, 2.23, 2.27]}, "by_charge": {"+1": {"nearest_atoms_Å": {"O": [2.16, 2.25, 2.31, 2.31, 2.34, 2.39]}, "guest_off_its_site_Å": 0.25, "largest_move_of_a_host_atom_Å": 1.01, "the_cell's_moment_μB": 0, "highest_filled_orbital": {"eV": -0.06, "percent_on_the_guest": 0}, "lowest_empty_orbital": {"eV": 6.67, "percent_on_the_guest": 2}}, "-1": {"nearest_atoms_Å": {"O": [2.17, 2.25, 2.3, 2.31, 2.32, 2.37, 2.38]}, "guest_off_its_site_Å": 0.07, "largest_move_of_a_host_atom_Å": 0.2, "the_cell's_moment_μB": 0, "highest_filled_orbital": {"eV": -0.06, "percent_on_the_guest": 0}, "lowest_empty_orbital": {"eV": 7.22, "percent_on_the_guest": 0}}}}}, "structure": {"host": {"relaxed_in": "r²SCAN", "relaxed_by": "our DFT code", "cell": {"a": 5.246, "b": 5.03, "c": 5.059}, "sites": [["Hf", "4a", 0.0325, 0.2329, 0], ["O", "4a", 0.1329, 0.4299, 0.3604], ["O", "4a", 0.2322, 0.9611, 0.75]], "starting_structure": "a calculated one from the Materials Project"}, "defect_in_r²SCAN": {"supercell_vectors_Å": [[10.492, 0.0, 0.0], [5.246, -10.06, 0.0], [5.246, 0.0, -10.118]], "the_16_nearest_atoms_from_the_guest_by_charge_Å": {"+1": [["O", -1.42, -0.99, 1.26], ["O", 0.17, 1.89, -1.03], ["O", 1.41, -1.27, 1.18], ["O", 1.24, -1.24, -1.49], ["O", 0.7, 1.16, 1.87], ["O", -1.58, -0.89, -1.46], ["O", 1.61, 1.44, -1.02], ["O", -1.85, 1.73, 1.45], ["O", -0.73, -3.12, -0.84], ["Hf", -0.24, -2.24, 2.44], ["Hf", -2.57, -2.2, -0.13], ["Hf", 2.4, 0.16, 2.41], ["Hf", -0.23, -2.17, -2.68], ["Hf", 2.74, -2.17, -0.16], ["O", -3.31, 1.2, -0.91], ["Hf", 2.39, 0.1, -2.78]], "0": [["O", -0.87, 1.83, -0.78], ["O", -1.41, -1.09, 1.37], ["O", 1.19, -1.46, -1.3], ["O", 1.87, 1.06, -0.81], ["O", -1.6, -1.09, -1.29], ["O", 1.32, -1.42, 1.36], ["O", 0.77, 1.11, 1.96], ["O", -1.92, 1.6, 1.78], ["Hf", 2.35, -0.03, -2.51], ["Hf", -0.28, -2.36, -2.49], ["O", 0.6, 0.99, -3.25], ["Hf", -2.58, -2.38, 0.04], ["Hf", -0.3, -2.39, 2.57], ["O", -0.81, -3.37, -0.68], ["Hf", 2.37, -0.13, 2.62], ["Hf", 2.67, -2.35, 0.02]], "-1": [["O", -0.87, 1.81, -0.81], ["O", -1.42, -1.11, 1.32], ["O", 1.88, 1.03, -0.82], ["O", 0.63, 0.99, 1.97], ["O", 1.17, -1.47, -1.34], ["O", 1.33, -1.45, 1.31], ["O", -1.62, -1.1, -1.33], ["O", -2.0, 1.61, 1.74], ["Hf", 2.33, -0.04, 2.54], ["Hf", 2.33, -0.03, -2.55], ["O", 0.58, 0.98, -3.28], ["Hf", -0.3, -2.37, -2.54], ["Hf", -0.3, -2.39, 2.53], ["Hf", -2.59, -2.4, 0.0], ["O", -0.82, -3.38, -0.73], ["Hf", 2.67, -2.36, -0.02]]}}}, "notes": {"on all the methods": ["Charges from +1 to −1 were calculated, in a supercell of 96 atoms whose images lie 10.5 Å apart. There, at one mean-value k-point, away from Γ, VASP relaxed 59 defect structures with PBEsol, and then, with r²SCAN, the best at each charge that the defect held. A relaxation stops, often at its first step in the second functional, once it is predicted to gain under 4 meV more in the first or 8 meV in the second (16 after its first step), and that gain is counted. One that runs out of steps may have up to 50 meV left. The size correction (after Kumagai and Oba) uses a static permittivity of 19 to 24 by axis. Of the structures in PBEsol, 16 began from random distortions, at charges of +1 and −1, and twelve of these came to no usable end. Where PBEsol left other forms near the best there, the lowest few were relaxed in r²SCAN too. Last, at +1, 16 in PBEsol began with two of the host's O atoms joined. That stage found no clearly lower state that is counted.", "The 4f electrons of Gd are held in the core, so any band edge, level or trapping that they would bring is left out.", "This Gd has no valence electron left to give once the defect's charge is −1, so at +1 the further holes are on the host's atoms.", "Only the nearest neighbours are listed, so longer bonds may be left out.", "Every value leaves out spin–orbit coupling, which in r²SCAN narrows the host's gap by 0.05 eV (1%).", "The host was relaxed with its symmetry kept. On a coarser k-mesh that both codes took, VASP's gap with the supercell's PAW files differs from our DFT code's in HSE06 by −0.092 eV (−1.5%), and in DD-RSH-CAM by −0.169 eV (−2.4%). The conduction-band bottom is set by our DFT code's gap, so depths below it from VASP's cells would change by as much against VASP's own.", "DD-RSH-CAM's share of exact exchange comes from the electronic permittivity in r²SCAN, and wasn't made self-consistent. Fitted to the screening in the random-phase approximation on r²SCAN's bands, its inverse range is 1.53 Å⁻¹.", "The search can still miss a lower structure. In 91 settled defects of a random sample, twelve further random starting structures at each charge that they held lowered the least energy at some Fermi level by over 0.1 eV in 11, in r²SCAN's first supercell. The median of those falls was 0.4 eV (17% of the gap), and the largest 1.9 eV. Counting unstable charges too, 27 of 424 states fell by over 0.1 eV. This record's values include no such further random structures.", "To scale any error here, 0.1 eV is 1.6% of this crystal's gap in HSE06. The tests and other runs of ours that the methods' notes cite mostly used earlier builds of the programs."], "on r²SCAN": ["Aligned by the mean electrostatic potential, HSE06's valence-band top lies 0.73 eV below r²SCAN's, and its conduction-band bottom 0.46 eV above r²SCAN's, whose gap is 4.90 eV with the supercell's settings. Unless it is said below, a deep level stays put while those edges move, so its depth changes by that edge's shift.", "With r²SCAN, VASP also relaxed the states that are stable or nearly so in a larger supercell, of 192 atoms whose images lie 14.3 Å apart, and corrected them likewise. That changed their energies by 0.00 eV at +1, 0.00 eV at 0 with the hole trapped and −0.03 eV at −1. The results include those changes, while the structures and the relaxation that follows a capture are the first cell's. Any other charge takes the change of the nearest one that was repeated without a trapped carrier. Counting from the valence-band top, the first cell alone gave (+1/0) unsettled at 0.28 eV; (0/−1) at 0.82 eV.", "The level (+1/0) isn't settled, since if the localised hole comes out too deep, it comes out too near the valence band. The crossing (+1/−1) doesn't depend on that, and lies 0.54 eV above the valence-band top. At the level (0/−1) the hole is localised on a pair of O that were 2.67 Å apart. Its energy is taken from the orbital that it empties, in the distorted cell with that orbital filled, since r²SCAN would spread it out, and moves with the valence-band top from r²SCAN to HSE06.", "At a charge of −1, it has 7 O at 2.16 to 2.37 Å, where Hf had 7 O at 2.03 to 2.24 Å. At a charge of 0 the defect has the localised hole. It is shared by two O, which close from 2.67 to 2.40 Å and hold 47% and 31% of its orbital.", "At a charge of 0 the defect can capture an electron from the conduction-band bottom, which frees 5.29 eV. The atoms then move, by 2.8 amu^½ Å in mass-weighted distance, and give 1.19 eV to phonons, so the emission peaks at 4.10 eV. Of that relaxation, 0.31 eV is the correction for the cell's size, mostly for the ions' polarisation beyond it. The motion and its forces are only those within the cell. By the forces that set off that motion, the phonons' mean energy is 52 meV, and so the Huang–Rhys factor is 23. That makes the band 0.59 eV wide at half its height in the cold, and 0.67 eV at 300 K. The two states' parabolas cross 3.5 eV up, which is the classical barrier to capture without light. Any error in HSE06's gap passes into these energies. Stiff modes rule the phonons' mean energy, so the Huang–Rhys factor is a lower bound. This isn't the light of a transition within Gd's own d or f shells, which wasn't calculated. The electron is taken from its band's edge, though by this method it first traps itself in this crystal, by 0.36 eV, which would lower the zero-phonon line by as much. In our tests of an earlier version of this method in GaN, emission peaks were 0.15 to 0.9 eV too low, or 4 to 26% of its gap.", "By this method a hole also traps itself in the perfect crystal, by 0.57 eV, so no more than the rest of its depth binds it to the defect.", "These numbers aren't settled, and are only for information. Counted from the valence-band top, the runs put the level (+1/0) at 0.28 eV.", "O₂ is taken as no richer than at 1000 K and 1 bar, and all else is at 0 K. With the Fermi level less than 3.08 eV below the conduction-band bottom its energy is below zero, so it would form until it had pushed the Fermi level back.", "The charge 0 is stable by only 0.26 eV, which is within this method's error, so it may not be stable at all. HSE06 often makes so wide a gap too narrow, by a few tenths of an eV or, in the widest, by over 2 eV, so levels may lie further from one edge or both than is given, and one just inside the true gap may be missed. The edges' error also passes into the formation energies of charged states, and of those with a shallow or localised carrier.", "The search didn't go past a charge of +1, at which two O are bonded to each other. Such a state can often take a further hole, so a higher charge may be stable.", "The chemical potentials rest on energies at 0 K in r²SCAN, by our DFT code, of the elements, the host and any competing phases, each relaxed within its symmetry and searched for lower magnetic states in small cells. Those phases were picked from lists of known and predicted crystals by earlier calculations and learned potentials' estimates, so one may have been missed. Unmeasured cells that seem to be only the host with a little of the guest weren't counted.", "The potentials depend on a compound of which our lists have no measured structure. If it isn't really so stable, the defect would usually cost less.", "In our DFT code's runs too the 4f electrons of Gd were held in the core, which can put a potential that is counted from the metal some tenths of an eV off.", "Between the charges +1 and −1 this Gd's Bader charge changes by only 0.01 e, so the carriers that make that difference probably lie mostly on the host's atoms."], "on HSE06": ["Our DFT code then relaxed the perfect cell and three of the defect's structures in HSE06, on the same lattice. The perfect cell's atoms moved by up to 0.01 Å, which gained 0.01 eV, and the defect's structures were given the same moves beforehand. The valence-band top and the gap of 6.09 eV are HSE06's by our DFT code for the crystal's own cell, whose atoms were relaxed likewise, but on a k-mesh and with its symmetry kept. That widened the gap by 0.01 eV.", "At each structure's end our DFT code searched for a lower electronic state, with the net spin free. The atoms were held in that search, so it can miss a state that is lower only once they have moved. For the states that count it found none more than 0.03 eV lower.", "With r²SCAN, VASP also relaxed the states that are stable or nearly so in a larger supercell, of 192 atoms whose images lie 14.3 Å apart, and corrected them likewise. That changed their energies by 0.00 eV at +1, 0.00 eV at 0 and −0.03 eV at −1. HSE06 wasn't run in that cell, and its energies at those charges are given the same changes. Any other charge takes the change of the nearest one that was repeated without a trapped carrier. Where its own hole is spread and not trapped, that state takes the change of the one without it.", "As the Fermi level rises through the gap, the defect's charge goes from +1 to −1. (+1/−1) lies 0.69 eV above the valence-band top and 5.40 eV below the conduction-band bottom. It takes more than one electron at once (negative U), and there the charge 0 lies 0.13 eV higher.", "Counting from the valence-band top, the study from r²SCAN's energies, in HSE06's gap of 6.08 eV on r²SCAN's structure, has (+1/0) unsettled at 0.28 eV; (0/−1) at 0.80 eV. That study's energy at a charge of 0 isn't plain r²SCAN's, whose self-interaction tends to spread a carrier. The trapped hole's energy is taken from its orbital, as calculated in the same structure without that carrier.", "At a charge of −1, it has 7 O at 2.17 to 2.37 Å, where Hf had 7 O at 2.03 to 2.24 Å.", "The defect's own relaxation in HSE06 gained 0.05 eV at +1, 0.02 eV at 0 and 0.00 eV at −1. With self-interaction taken out, the study in r²SCAN traps a hole 0.80 eV from the valence-band top, at a charge of 0. Methods can differ by half an eV or more on such a carrier, even on one structure.", "The following capture's numbers are only for information, and aren't settled, since one of its two states isn't counted as stable. At a charge of 0 the defect can capture an electron from the conduction-band bottom, which frees 5.53 eV. The atoms then move, by 2.9 amu^½ Å in mass-weighted distance, and give 1.30 eV to phonons, so the emission peaks at 4.23 eV. Of that relaxation, 0.30 eV is the correction for the cell's size, mostly for the ions' polarisation beyond it. The motion and its forces are only those within the cell. By the forces that set off that motion, the phonons' mean energy is 54 meV, and so the Huang–Rhys factor is 24. That makes the band 0.62 eV wide at half its height in the cold, and 0.71 eV at 300 K. The two states' parabolas cross 3.5 eV up, which is the classical barrier to capture without light. Any error in HSE06's gap passes into these energies. This capture is at the level (0/−1), 0.56 eV above the valence-band top and 5.53 eV below the conduction-band bottom. That isn't among the levels above, since the state at a charge of 0 misses being stable by 0.13 eV where it comes nearest. In that state, with one unpaired electron and 86% of the atoms' spin on two O, it has 7 O at 2.16 to 2.39 Å, where Hf had 7 O at 2.03 to 2.24 Å.", "HSE06 often makes so wide a gap too narrow, by a few tenths of an eV or, in the widest, by over 2 eV, so levels may lie further from one edge or both than is given, and one just inside the true gap may be missed.", "The search didn't go past a charge of +1, at which two O are bonded to each other. Such a state can often take a further hole, so a higher charge may be stable."], "on DD-RSH-CAM": ["Our DFT code then relaxed the perfect cell and three of the defect's structures in DD-RSH-CAM, on the same lattice. The perfect cell's atoms moved by up to 0.01 Å, which gained 0.03 eV, and the defect's structures were given the same moves beforehand. The valence-band top and the gap of 7.12 eV are DD-RSH-CAM's by our DFT code for the crystal's own cell, whose atoms were relaxed likewise, but on a k-mesh and with its symmetry kept. That widened the gap by 0.03 eV. DD-RSH-CAM's share of exact exchange falls from 100% at short range to 21% at long range, which is the inverse of the crystal's electronic permittivity, and is half way between at 0.3 Å. Where a band edge is made of d levels whose shell isn't full, DD-RSH-CAM's gap can be far too wide: by 1 to 3 eV in the monoxides from MnO to NiO (Liu et al., 2020, J. Phys.: Condens. Matter 32, 015502). In our tests it is 0.7 eV too wide in TiO₂, whose shell is empty, and in LiCoO₂, whose cobalt has no moment, it is 6.5 eV where HSE06 gives 4.2.", "At each structure's end our DFT code searched for a lower electronic state, with the net spin free. The atoms were held in that search, so it can miss a state that is lower only once they have moved. For the states that count it found none more than 0.03 eV lower.", "With r²SCAN, VASP also relaxed the states that are stable or nearly so in a larger supercell, of 192 atoms whose images lie 14.3 Å apart, and corrected them likewise. That changed their energies by 0.00 eV at +1, 0.00 eV at 0 and −0.03 eV at −1. DD-RSH-CAM wasn't run in that cell, and its energies at those charges are given the same changes. Any other charge takes the change of the nearest one that was repeated without a trapped carrier. Where its own hole is spread and not trapped, that state takes the change of the one without it.", "As the Fermi level rises through the gap, the defect's charge goes from +1 to −1. (+1/−1) lies 1.39 eV above the valence-band top and 5.73 eV below the conduction-band bottom. It takes more than one electron at once, but there the charge 0 lies 0.04 eV higher, so near that a negative U isn't shown.", "Counting from the valence-band top, the study from r²SCAN's energies, in HSE06's gap of 6.1 eV, has (+1/0) unsettled at 0.28 eV; (0/−1) at 0.80 eV. That puts (0/−1) 5.29 eV below HSE06's conduction-band bottom. That study's energy at a charge of 0 isn't plain r²SCAN's, whose self-interaction tends to spread a carrier. The trapped hole's energy is taken from its orbital, as calculated in the same structure without that carrier.", "At a charge of −1, it has 7 O at 2.17 to 2.38 Å, where Hf had 7 O at 2.03 to 2.25 Å.", "The defect's own relaxation in DD-RSH-CAM gained 0.06 eV at +1, 0.07 eV at 0 and 0.01 eV at −1. With self-interaction taken out, the study in r²SCAN traps a hole 0.80 eV from the valence-band top, at a charge of 0. Methods can differ by half an eV or more on such a carrier, even on one structure.", "The following capture's numbers are only for information, and aren't settled, since one of its two states isn't counted as stable. At a charge of 0 the defect can capture an electron from the conduction-band bottom, which frees 5.77 eV. The atoms then move, by 3.2 amu^½ Å in mass-weighted distance, and give 1.37 eV to phonons, so the emission peaks at 4.40 eV. Of that relaxation, 0.31 eV is the correction for the cell's size, mostly for the ions' polarisation beyond it. The motion and its forces are only those within the cell. By the forces that set off that motion, the phonons' mean energy is 53 meV, and so the Huang–Rhys factor is 26. That makes the band 0.63 eV wide at half its height in the cold, and 0.72 eV at 300 K. The two states' parabolas cross 3.5 eV up, which is the classical barrier to capture without light. Any error in DD-RSH-CAM's gap passes into these energies. This capture is at the level (0/−1), 1.35 eV above the valence-band top and 5.77 eV below the conduction-band bottom. That isn't among the levels above, since the state at a charge of 0 misses being stable by 0.04 eV where it comes nearest. In that state, with one unpaired electron and 73% of the atoms' spin on one O, it has 7 O at 2.17 to 2.40 Å, where Hf had 7 O at 2.03 to 2.25 Å."]}, "run_times": ["HSE06 single point, with a search for lower states, in our DFT code (96 atoms): 877 s on 8 vCPUs (AMD EPYC).", "HSE06 relaxation, with a search for lower states, in our DFT code (96 atoms): 593 s on 8 vCPUs (AMD EPYC).", "HSE06 band edges of the host in our DFT code (12 atoms): 23 s on 16 vCPUs (AMD EPYC).", "HSE06 relaxation of the host's own cell in our DFT code (12 atoms): 108 s on 8 vCPUs (Intel Xeon).", "HSE06 band edges of the host in our DFT code (12 atoms): 85 s on 8 vCPUs (Intel Xeon).", "HSE06 relaxation, with a search for lower states, in our DFT code, 3 runs (96 atoms): 22 to 37 s each on one H200.", "DD-RSH-CAM single point, with a search for lower states, in our DFT code (96 atoms): 1,168 s on 8 vCPUs (AMD EPYC).", "DD-RSH-CAM relaxation, with a search for lower states, in our DFT code (96 atoms): 1,048 s on 8 vCPUs (AMD EPYC).", "DD-RSH-CAM band edges of the host in our DFT code (12 atoms): 36 s on 16 vCPUs (AMD EPYC).", "DD-RSH-CAM relaxation of the host's own cell in our DFT code (12 atoms): 129 s on 8 vCPUs (AMD EPYC).", "DD-RSH-CAM band edges of the host in our DFT code (12 atoms): 186 s on 8 vCPUs (Intel Xeon).", "DD-RSH-CAM relaxation, with a search for lower states, in our DFT code, 3 runs (96 atoms): 38 to 69 s each on one H200.", "HSE06 single point, with a search for lower states, in our DFT code (96 atoms): 12 s on one H200.", "DD-RSH-CAM single point, with a search for lower states, in our DFT code (96 atoms): 16 s on one H200.", "HSE06 single point of a reference in our DFT code, 2 runs (2 atoms): 27 to 61 s each on 8 vCPUs (AMD EPYC).", "r²SCAN single point, with a search for lower states, in our DFT code, 4 runs (96 atoms): 80 to 124 s each on 8 vCPUs (AMD EPYC, Intel Xeon).", "r²SCAN single point of a reference in our DFT code, 2 runs (2 atoms): 6 to 7 s each on 8 vCPUs (AMD EPYC)."]}